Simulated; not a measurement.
{"formula": "Ir", "space_group": "Fm-3m", "property": "dilute substitutional solute", "of": {"solute": "Ba"}, "method": {"name": "r²SCAN supercell, relaxed in a fixed cell and corrected for its strain", "program": "dft", "known_error": "In pure non-magnetic metals, plain r²SCAN missed 22 measured heats of solution by 0.13 eV on average and up to 0.5, 32 changes of volume by 0.6 Å³ and up to 3.8, with transition metals' the worst, and 18 bindings with a vacancy by 0.07 eV and up to 0.2, and all three heats at saturation were 0.3 to 0.7 eV too high."}, "notes": ["One atom of Ba took the place of one of Ir in a supercell of 48 atoms that repeats every 9.4 Å, and the atoms were relaxed in the fixed cell.", "No site between the atoms was calculated. Each relaxation kept its starting symmetry, so a lower form with less would have been missed. Zero-point motion and the entropy of vibrations are left out.", "The values leave out spin–orbit coupling."], "caution": "Some of these results are doubtful; see the notes after them.", "values": {"replaces": "Ir", "heat_of_solution_from_its_element_eV": 5.58, "heat_of_solution_at_saturation_eV": 6.67, "change_of_volume_Å3_per_solute_atom": 13.5, "strongest_binding_with_a_neighbouring_vacancy_eV": 1.88}, "structure": {"cell": {"a": 3.844}, "sites": [["Ir", "4a", 0, 0, 0]], "relaxed_in": "r²SCAN", "starting_structure": "a measured one from the Crystallography Open Database"}, "ground_state": {"method": "r²SCAN", "program": "dft", "energy_above_hull_meV_per_atom": 0, "magnetic_order": "none"}, "notes_on_the_results": {"notes": ["Its heat of solution is 5.58 eV, counted from bcc Ba (space group Im-3m). At saturation the heat is 6.67 eV, with a chemical potential, counted from the element at 0 K, of −1.09 eV for Ba, in equilibrium with solid BaIr₂ (structure by analogy). That heat depends on how stable solid BaIr₂ really is, for which only a predicted structure was used. The higher that is, the less dissolves.", "Relaxing moves the nearest atoms: 12 Ir by 0.10 Å outwards on average. By the cell's stress and the host's bulk modulus, each atom of Ba would swell the crystal by 13.5 Å³, or 95% of a mean atom's volume. For the fixed cell's strain, 0.20 eV has been taken off its energy there. For so large a misfit, larger cells changed the heats by up to 0.2 eV in our tests. No moment was put on the solute.", "Its binding energy with a vacancy of Ir at 2.72 Å is 1.88 eV, so they attract. There the Ba moves 1.36 Å towards the empty site, which is 50% of the way. That is counted from the solute and the vacancy in cells of their own, with every cell corrected for its strain.", "The remaining notes are on the crystal's structure and ground state.", "Learned potentials relaxed some other structures of this formula and put them higher, and DFT didn't calculate them, so one may still be lower."]}, "run_times": {"this_property": ["Choice of a supercell: 4 s on 16 vCPUs (AMD EPYC).", "r²SCAN single point, 3 runs (1 atom, 10,368 k-points): 27 to 28 s each on 4 vCPUs (AMD EPYC), summing to 82 s.", "r²SCAN single point, 6 runs: from 47 s (48 atoms, 3×3×3 k-mesh, spin-polarised) to 4.5 min (47 atoms, 6×6×6 k-mesh) on 16 vCPUs (AMD EPYC), summing to 14 min.", "r²SCAN relaxation in a fixed cell, 6 runs (3×3×3 k-mesh): from 30 s (47 atoms, 5 steps) to 2.7 min (47 atoms, 11 steps) on 16 vCPUs (AMD EPYC), summing to 6.5 min.", "Together these used 5.5 vCPU-hours.", "Its runs, timed or not, include those on the perfect crystal, but not any shared ones behind its elements' energies and its competing phases."]}}